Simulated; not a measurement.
{"formula": "MgIn5", "space_group": "P4/mmm", "property": "orbital make-up of the electronic states", "method": {"name": "r²SCAN, with Löwdin's projections of the states", "program": "our DFT code", "known_error": "In our tests on 61 crystals, our DFT code and VASP agreed within 0.05 eV on a centre and 1 point on a share nine times in ten, but another choice of orbitals often changes a share by 10 to 60% of itself, and typically moves a centre by 0.1 eV, or by 0.3 for an early metal's d and 0.7 for a metal's p."}, "notes": ["Our DFT code projects the states on free atoms' orbitals, made orthogonal by Löwdin's method, and our own script averages over energy, so counts and shares are approximate.", "A shell's centre is the mean energy of the middle 80% of its filled states, over all its element's atoms, and its marks are the means around their 10% and 90% points. Its count includes its share of the bonds, so a formally empty shell has one too.", "Energies are from the Fermi level, and states are counted down to −17 eV. A shell may have gaps between its marks, so its centre is a mean and needn't be a level. Weight in a distant band can pull a mark far out, and the centre too.", "Densities of states are of both spins, and are converged to about 5%, except beside narrow peaks and in dips. Those at the Fermi level are averaged over about 0.1 eV, so beside a steep edge they take in its tail.", "The rest of the states lies in shells that aren't named, such as most elements' outer s, or in no orbital, as between the atoms. Most metals' empty p shells aren't projected on, so their neighbours' counts and shares take in part of that weight.", "These states are calculated without spin–orbit coupling, which would split In 5p."], "structure": {"cell": {"a": 3.255, "c": 14.254}, "sites": [["Mg", "1a", 0, 0, 0], ["In", "1d", 0.5, 0.5, 0.5], ["In", "2g", 0, 0, 0.3241], ["In", "2h", 0.5, 0.5, 0.1514]], "relaxed_in": "r²SCAN", "starting_structure": "a calculated one from the Alexandria database"}, "values": {"filled_shells": {"In 5s": {"electrons_per_atom": 1.3, "centre_eV": -4.65, "lower_mark_eV": -8.4, "upper_mark_eV": -1.0}, "In 5p": {"electrons_per_atom": 1.9, "centre_eV": -3.44, "lower_mark_eV": -7.6, "upper_mark_eV": -0.6}}, "states_at_the_fermi_level_per_eV_per_atom": 0.41, "mean_states_per_eV_per_atom_in_ranges_from_the_fermi_level": {"−1.5 to 0 eV": 0.42, "−0.3 to 0 eV": 0.42, "0 to 0.3 eV": 0.41, "0 to 1.5 eV": 0.43}, "shares_at_the_fermi_level_percent": {"In 5p": 63, "In 5s": 27, "the rest": 10}, "states_at_the_fermi_level_per_eV_per_atom_of_its_element": {"In 5s": 0.13, "In 5p": 0.31}}, "ground_state": {"method": "r²SCAN", "program": "our DFT code", "energy_above_hull_meV_per_atom": 27, "magnetic_order": "none"}, "notes_on_the_results": {"notes": ["Within 1.5 eV of the Fermi level the density of states, per eV and atom and averaged over about 0.1 eV, is highest (0.48) at the upper end of that range. Within 1.5 eV of the Fermi level it is lowest (0.40) at +0.90 eV."]}, "run_times": {"this_property": ["Our DFT code, r²SCAN single point with density of states (6 atoms, 363 k-points, 2,000-point k-mesh for the density of states): 28 s on 4 vCPUs (AMD EPYC)."]}}